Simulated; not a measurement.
{"formula": "LaSc2Co9", "space_group": "R-3m", "property": "Bader charges", "method": {"name": "r²SCAN, with Bader's analysis of the density", "program": "our DFT code", "known_error": "In our tests on over 100 crystals, our DFT code's and VASP's mean charges of an element differed by 0.01 e in the median, and by about 0.3 e at most, in perchlorates, where our DFT code's match a calculation with all the electrons."}, "notes": ["Sites are numbered by element in the order of the structure's list, and are given only where an element's atoms differ by 0.05 e or more.", "A Bader charge is not an oxidation state: in a salt it's usually smaller, and in an alloy it also counts how the atoms share the space.", "Our own script averages the atoms' charges, and gives any maximum of the density on a bond between two like atoms of a non-metal or metalloid to those atoms.", "Electrons between the atoms, as in an electride, count as an atom's unless the density has a maximum there.", "The remaining notes are on the crystal's structure and ground state.", "r²SCAN puts the magnetic metals Cr, Fe and Co too low in energy beside many of their compounds, so one that has been made can seem unstable, most of all where that element is among its competing phases.", "r²SCAN can give a metal moments that are too large, or that the real one lacks, and can choose the wrong order."], "structure": {"cell": {"a": 4.988, "c": 23.505}, "sites": [["La", "3a", 0, 0, 0], ["Sc", "6c", 0, 0, 0.1439], ["Co", "3b", 0, 0, 0.5], ["Co", "6c", 0, 0, 0.3294], ["Co", "18h", 0.1663, 0.8337, 0.2478]], "relaxed_in": "r²SCAN", "starting_structure": "a calculated one from the Alexandria database"}, "values": {"mean_charges_e": {"La": 1.32, "Sc": 1.5, "Co": -0.48}, "charges_of_unlike_sites_e": {"Co1": -0.63, "Co2": -0.25, "Co3": -0.53}, "mean_basin_volumes_Å3": {"La": 19.0, "Sc": 10.8, "Co": 14.2}}, "ground_state": {"method": "r²SCAN", "program": "our DFT code", "energy_above_hull_meV_per_atom": 40, "magnetic_order": "ferromagnetic"}, "run_times": {"this_property": ["Our DFT code, r²SCAN single point with Bader charges (12 atoms, 500 k-points, spin-polarised): 41 s on 16 vCPUs (AMD EPYC)."]}}